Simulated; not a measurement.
{"material": "amorphous Al₆₃Hf₁₆Zr₁₆Si₅ oxide", "family": "amorphous high-κ oxides", "design": {"base": "Al", "second": "Hf", "second_percent": 16, "third": "Zr", "third_percent": 16, "fourth": "Si", "fourth_percent": 5, "nitrogen": 0}, "nominal_atomic_percent": {"Al": 23.46, "Hf": 5.96, "O": 62.76, "Si": 1.86, "Zr": 5.96}, "method": "One cell of this glass, which learned potentials quenched from the melt and DFT then relaxed. One cell's values scatter about the glass's. Springs kept the hot anions from pairing. So fast a quench leaves more disorder than a real glass has, and the composition may really crystallise or unmix. VASP then calculated the cells in r²SCAN+rVV10 at one k-point, without spin. A cell counts as relaxed if no force is over 0.15 eV/Å. A learned potential proposes how the ions follow a strain or a field, and directions in which it slides are pinned. That can leave one cell's modulus a fifth too high. The moduli are Voigt's averages, an upper bound. Neighbours are counted within 1.32 times the cation's usual distance to its three nearest anions, and their means are over the cations. The mean bond length averages each kind of bond's median. The formation energy is from the elements' crystals and molecules, whose runs had their own cutoff and k-meshes, with no correction. The electrons' responses are plain r²SCAN's. The spectrum is of independent electrons on a finer mesh, with the empty bands raised by HSE06's shift. Tauc's line is fitted where α is 30,000 to 200,000 per cm, and no gap is given where it ends well below the cells' lowest transitions. The index is at 633 nm, from ε∞ in a finite field, with that spectrum's dispersion.", "check_against_measurements": {"summary": "Against measurements on dense films and bulk glasses of oxides and oxynitrides, this method's mean error, and its root-mean-square error in a change, were: density 1% low and 5% (45 cases); Young's modulus 18% low and 21% (29 cases); index 1% high and 3% (34 cases); dielectric constant κ 3% low and 37% (76 cases); Tauc gap 13% low and 23% (31 cases, and 1 with no value). Over amorphous materials of all sorts, they were 1% high and 2% for 50 bond lengths, and 1% high and 13% for 53 coordination numbers. No formation energy or thermal conductivity was compared.", "properties": {"density": {"bar": "met", "least_change_taken_as_resolved": "12%"}, "Young's modulus": {"bar": "missed, with an error in a change of 21% (23% among films), against a bar of 11% and 64% for predicting no change", "least_change_taken_as_resolved": "26%"}, "refractive index": {"bar": "missed, with an error in a change of 4.1% among films, against a bar of 3.5% and 19% for predicting no change", "least_change_taken_as_resolved": "7%"}, "dielectric constant κ": {"bar": "missed, with an error in a change of 37% (45% among films), against a bar of 15% and 90% for predicting no change", "least_change_taken_as_resolved": "57%"}, "Tauc gap": {"bar": "missed, with an error in a change of 23%, against a bar of 9% and 39% for predicting no change", "least_change_taken_as_resolved": "26%"}, "mean bond length": {"bar": "missed, with an error in a change of 2.7% among films, against a bar of 2% and 22% for predicting no change", "least_change_taken_as_resolved": "4%"}, "mean coordination number": {"bar": "missed, with an error in a change of 13% (15% among films), against a bar of 10% and 69% for predicting no change", "least_change_taken_as_resolved": "17%"}}}, "atoms_in_the_cell": {"Al": 24, "Hf": 6, "O": 64, "Si": 2, "Zr": 6}, "density_g_per_cm3": 4.645, "youngs_modulus_gpa": 137.551, "mean_coordination": 5.158, "mean_bond_length_angstrom": 1.928, "formation_energy_ev_per_atom": -3.36, "static_dielectric_constant": 10.984, "refractive_index": 1.818, "tauc_gap_ev": 5.77, "bulk_modulus_gpa": 110.691, "shear_modulus_gpa": 53.195, "electronic_dielectric_constant": 3.236, "hse06_gap_between_levels_at_gamma_ev": 5.852, "failures": [], "structure_from_the_learned_potential": {"cubic_cell_side_angstrom": 10.634, "positions_angstrom": {"Al": [[0.345, 6.229, 7.926], [4.734, 7.972, 5.546], [5.096, 1.074, 8.232], [10.304, 4.337, 2.512], [1.093, 10.155, 1.1], [5.006, 9.605, 2.461], [10.432, 8.951, 8.313], [0.456, 2.11, 1.417], [10.423, 4.703, 5.788], [5.278, 2.537, 0.625], [2.823, 7.854, 7.502], [3.104, 1.486, 2.938], [7.637, 6.45, 3.046], [4.343, 5.38, 10.37], [5.071, 3.158, 6.28], [6.846, 5.823, 5.757], [2.458, 7.516, 0.641], [6.559, 7.614, 0.504], [9.905, 6.884, 4.396], [1.185, 4.563, 0.214], [6.293, 10.465, 10.312], [8.255, 10.467, 7.728], [4.53, 6.565, 2.888], [9.141, 9.944, 0.189]], "Hf": [[9.973, 10.129, 5.07], [8.142, 2.365, 6.089], [2.296, 8.81, 3.953], [1.379, 1.816, 5.774], [9.674, 7.039, 0.513], [2.679, 4.171, 7.913]], "O": [[6.61, 4.039, 5.612], [7.523, 2.053, 4.122], [1.315, 3.897, 1.993], [6.388, 10.568, 3.001], [6.213, 1.792, 6.863], [2.972, 8.285, 9.707], [9.517, 9.263, 6.847], [10.414, 5.104, 4.069], [8.144, 6.557, 4.775], [2.099, 6.292, 7.702], [10.17, 7.343, 8.968], [6.637, 10.396, 8.564], [2.975, 8.261, 5.763], [1.851, 0.027, 10.227], [4.516, 5.192, 8.505], [6.821, 6.21, 7.448], [8.433, 3.35, 9.664], [2.379, 2.531, 4.175], [10.561, 8.868, 0.591], [5.58, 4.225, 0.246], [1.386, 4.048, 5.952], [6.824, 2.528, 1.586], [10.127, 0.583, 1.065], [10.115, 1.655, 5.308], [9.265, 7.009, 2.587], [1.348, 2.268, 7.715], [8.083, 8.502, 0.269], [3.816, 6.46, 1.139], [9.303, 3.846, 6.766], [9.821, 4.936, 0.922], [8.899, 1.51, 7.761], [3.817, 4.459, 6.024], [4.515, 4.778, 3.276], [1.67, 0.993, 2.054], [7.944, 0.191, 5.879], [7.715, 0.362, 0.532], [7.479, 4.714, 2.788], [2.575, 6.535, 3.721], [4.602, 7.574, 7.402], [4.074, 2.577, 7.704], [3.815, 10.457, 8.312], [3.712, 10.535, 3.357], [10.385, 6.373, 6.26], [1.115, 6.39, 0.441], [5.524, 6.573, 4.884], [0.496, 4.66, 8.695], [5.284, 1.316, 10.042], [5.48, 9.26, 0.741], [7.746, 6.167, 0.255], [2.143, 8.825, 1.84], [4.343, 2.352, 2.063], [9.065, 10.202, 3.373], [1.408, 10.538, 5.04], [4.347, 8.264, 3.455], [6.226, 7.082, 2.215], [9.423, 10.11, 9.117], [1.55, 9.181, 7.962], [4.908, 2.19, 4.727], [5.545, 6.907, 9.826], [9.631, 2.71, 2.354], [2.801, 4.429, 10.036], [0.272, 8.346, 4.366], [0.551, 2.839, 10.462], [5.478, 9.499, 5.746]], "Si": [[2.621, 9.811, 9.154], [5.476, 6.493, 8.25]], "Zr": [[2.719, 4.655, 4.314], [7.787, 4.239, 0.608], [5.983, 3.353, 3.341], [8.285, 1.056, 2.356], [6.09, 0.437, 4.933], [10.122, 2.841, 8.731]]}}, "structure_relaxed_by_dft": {"cubic_cell_side_angstrom": 10.615, "positions_angstrom": {"Al": [[0.347, 6.207, 7.932], [4.72, 7.953, 5.52], [5.088, 1.061, 8.208], [10.278, 4.351, 2.503], [1.096, 10.148, 1.102], [4.997, 9.581, 2.461], [10.405, 8.929, 8.289], [0.467, 2.123, 1.433], [10.408, 4.691, 5.783], [5.261, 2.533, 0.614], [2.821, 7.831, 7.487], [3.106, 1.485, 2.945], [7.628, 6.446, 3.05], [4.333, 5.371, 10.351], [5.052, 3.151, 6.268], [6.844, 5.815, 5.76], [2.456, 7.509, 0.636], [6.548, 7.602, 0.503], [9.895, 6.873, 4.404], [1.165, 4.556, 0.19], [6.288, 10.436, 10.287], [8.233, 10.436, 7.703], [4.518, 6.551, 2.88], [9.132, 9.937, 0.187]], "Hf": [[9.945, 10.117, 5.055], [8.124, 2.366, 6.075], [2.283, 8.807, 3.951], [1.376, 1.813, 5.764], [9.655, 7.035, 0.504], [2.68, 4.157, 7.899]], "O": [[6.596, 4.033, 5.608], [7.507, 2.054, 4.109], [1.306, 3.897, 1.988], [6.377, 10.55, 2.99], [6.197, 1.782, 6.846], [2.964, 8.268, 9.679], [9.488, 9.236, 6.827], [10.404, 5.096, 4.069], [8.137, 6.55, 4.778], [2.098, 6.269, 7.695], [10.139, 7.329, 8.956], [6.623, 10.362, 8.542], [2.963, 8.244, 5.752], [1.85, 0.036, 10.206], [4.522, 5.172, 8.489], [6.832, 6.21, 7.45], [8.417, 3.329, 9.654], [2.369, 2.528, 4.164], [10.544, 8.86, 0.598], [5.57, 4.222, 0.254], [1.384, 4.033, 5.953], [6.808, 2.525, 1.579], [10.112, 0.595, 1.07], [10.088, 1.648, 5.3], [9.262, 6.983, 2.588], [1.333, 2.244, 7.707], [8.068, 8.497, 0.256], [3.808, 6.452, 1.137], [9.288, 3.842, 6.759], [9.809, 4.927, 0.9], [8.861, 1.501, 7.742], [3.807, 4.45, 6.014], [4.497, 4.771, 3.263], [1.677, 0.994, 2.055], [7.932, 0.186, 5.852], [7.704, 0.367, 0.524], [7.472, 4.711, 2.786], [2.56, 6.528, 3.707], [4.595, 7.552, 7.38], [4.06, 2.559, 7.686], [3.803, 10.432, 8.273], [3.717, 10.517, 3.369], [10.378, 6.36, 6.261], [1.112, 6.386, 0.428], [5.522, 6.552, 4.875], [0.499, 4.646, 8.712], [5.281, 1.308, 10.018], [5.471, 9.244, 0.744], [7.727, 6.164, 0.255], [2.152, 8.819, 1.833], [4.338, 2.344, 2.058], [9.054, 10.173, 3.35], [1.409, 10.521, 5.026], [4.34, 8.244, 3.46], [6.219, 7.079, 2.215], [9.419, 10.104, 9.094], [1.54, 9.16, 7.942], [4.891, 2.19, 4.715], [5.529, 6.902, 9.813], [9.612, 2.72, 2.361], [2.799, 4.42, 10.021], [0.27, 8.334, 4.369], [0.552, 2.825, 10.445], [5.466, 9.476, 5.737]], "Si": [[2.612, 9.799, 9.129], [5.473, 6.483, 8.237]], "Zr": [[2.7, 4.65, 4.296], [7.769, 4.232, 0.605], [5.972, 3.351, 3.338], [8.271, 1.058, 2.351], [6.073, 0.432, 4.922], [10.103, 2.808, 8.718]]}}, "run_times": ["melt and quench on the learned potential PET-MAD-S 1.6 (with VASP's single points, to correct its pressure), 6 runs (102 atoms): 5,343 to 7,829 s each on 4 vCPUs (AMD EPYC).", "r²SCAN+rVV10 relaxation in VASP, 6 runs (102 atoms): 256 to 398 s each on 16 vCPUs (AMD EPYC, Intel Xeon).", "r²SCAN response to a field in VASP, 4 runs (102 atoms): 628 to 1,842 s each on 16 vCPUs (AMD EPYC, Intel Xeon).", "r²SCAN+rVV10 force constants in VASP, 4 runs (102 atoms): 429 to 797 s each on 16 vCPUs (AMD EPYC, Intel Xeon).", "r²SCAN+rVV10 elastic constants in VASP, 6 runs (102 atoms): 772 to 1,005 s each on 16 vCPUs (AMD EPYC).", "HSE06 levels in VASP, 4 runs (102 atoms): 116 to 252 s each on 16 vCPUs (AMD EPYC).", "r²SCAN optical spectrum in VASP, 4 runs (102 atoms): 430 to 749 s each on 16 vCPUs (AMD EPYC)."]}